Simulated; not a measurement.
{"formula": "ScPdAuZn", "space_group": "F-43m", "property": "Bader charges", "method": {"name": "r²SCAN, with Bader's analysis of the density", "program": "our DFT code", "known_error": "In our tests on over 100 crystals, our DFT code's and VASP's mean charges of an element differed by 0.01 e in the median, and by about 0.3 e at most, in perchlorates, where our DFT code's match a calculation with all the electrons."}, "notes": ["A Bader charge is not an oxidation state: in a salt it's usually smaller, and in an alloy it also counts how the atoms share the space.", "Our own script averages the atoms' charges, and gives any maximum of the density on a bond between two like atoms of a non-metal or metalloid to those atoms.", "Electrons between the atoms, as in an electride, count as an atom's unless the density has a maximum there.", "The values leave out spin–orbit coupling."], "values": {"mean_charges_e": {"Sc": 1.67, "Pd": -0.83, "Au": -1.15, "Zn": 0.31}, "mean_basin_volumes_Å3": {"Sc": 10.1, "Pd": 20.0, "Au": 22.9, "Zn": 13.2}}, "structure": {"cell": {"a": 6.42}, "sites": [["Sc", "4a", 0, 0, 0], ["Pd", "4c", 0.25, 0.25, 0.25], ["Au", "4d", 0.75, 0.75, 0.75], ["Zn", "4b", 0.5, 0.5, 0.5]], "relaxed_in": "r²SCAN", "starting_structure": "a calculated one from the Open Quantum Materials Database"}, "ground_state": {"method": "r²SCAN", "program": "our DFT code", "energy_above_hull_meV_per_atom": 43, "magnetic_order": "none"}, "run_times": {"this_property": ["Our DFT code, r²SCAN single point with Bader charges (4 atoms, 15×15×15 k-mesh): 13 s on 4 vCPUs (AMD EPYC)."]}}